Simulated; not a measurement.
{"formula": "Zr2BeAs", "space_group": "P2_1/m", "property": "orbital make-up of the electronic states", "method": {"name": "r²SCAN, with Löwdin's projections of the states", "program": "our DFT code", "known_error": "In our tests on 61 crystals, our DFT code and VASP agreed within 0.05 eV on a centre and 1 point on a share nine times in ten, but another choice of orbitals often changes a share by 10 to 60% of itself, and typically moves a centre by 0.1 eV, or by 0.3 for an early metal's d and 0.7 for a metal's p."}, "notes": ["Our DFT code projects the states on free atoms' orbitals, made orthogonal by Löwdin's method, and our own script averages over energy, so counts and shares are approximate.", "A shell's centre is the mean energy of the middle 80% of its filled states, over all its element's atoms, and its marks are the means around their 10% and 90% points. Its count includes its share of the bonds, so a formally empty shell has one too.", "Energies are from the Fermi level, and states are counted down to −17 eV. A shell may have gaps between its marks, so its centre is a mean and needn't be a level. Weight in a distant band can pull a mark far out, and the centre too.", "Densities of states are of both spins, and are converged to about 5%, except beside narrow peaks and in dips. Those at the Fermi level are averaged over about 0.1 eV, so beside a steep edge they take in its tail.", "The rest of the states lies in shells that aren't named, such as most elements' outer s, or in no orbital, as between the atoms. Most metals' empty p shells aren't projected on, so their neighbours' counts and shares take in part of that weight."], "values": {"filled_shells": {"Zr 4d": {"electrons_per_atom": 3.1, "centre_eV": -1.86, "lower_mark_eV": -5.6, "upper_mark_eV": -0.4}, "As 4s": {"electrons_per_atom": 1.3, "centre_eV": -12.24, "lower_mark_eV": -12.7, "upper_mark_eV": -9.6}, "As 4p": {"electrons_per_atom": 3.5, "centre_eV": -4.37, "lower_mark_eV": -6.1, "upper_mark_eV": -2.4}}, "states_at_the_fermi_level_per_eV_per_atom": 0.46, "mean_states_per_eV_per_atom_in_ranges_from_the_fermi_level": {"−1.5 to 0 eV": 0.73, "−0.3 to 0 eV": 0.48, "0 to 0.3 eV": 0.41, "0 to 1.5 eV": 0.35}, "shares_at_the_fermi_level_percent": {"Zr 4d": 85, "As 4p": 3, "the rest": 12}, "states_at_the_fermi_level_per_eV_per_atom_of_its_element": {"Zr 4d": 0.78, "As 4s": 0.004, "As 4p": 0.054}}, "structure": {"cell": {"a": 5.29, "b": 3.63, "c": 7.545, "beta": 110.05}, "sites": [["Zr", "2e", 0.2149, 0.25, 0.4231], ["Zr", "2e", 0.7284, 0.25, 0.9301], ["Be", "2e", 0.1345, 0.25, 0.7865], ["As", "2e", 0.6466, 0.25, 0.2839]], "relaxed_in": "r²SCAN", "starting_structure": "a calculated one from the Open Quantum Materials Database"}, "ground_state": {"method": "r²SCAN", "program": "our DFT code", "energy_above_hull_meV_per_atom": 0, "magnetic_order": "none"}, "notes_on_the_results": {"notes": ["Within 1.5 eV of the Fermi level the density of states, per eV and atom and averaged over about 0.1 eV, is highest (1.11) at −1.30 eV. It stays above half of that from −1.68 to −0.38 eV, which reaches beyond those 1.5 eV. Within 1.5 eV of the Fermi level it is lowest (0.21) at +0.60 eV."]}, "run_times": {"this_property": ["Our DFT code, r²SCAN single point with density of states (8 atoms, 350 k-points, 2,340-point k-mesh for the density of states): 41 s on 16 vCPUs (Intel Xeon)."]}}